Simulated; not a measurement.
{"formula": "C12H9FN2O", "space_group": "Cc", "property": "Bader charges", "method": {"name": "r²SCAN+rVV10, with Bader's analysis of the density", "program": "our DFT code", "known_error": "In our tests on over 100 crystals, our DFT code's and VASP's mean charges of an element differed by 0.01 e in the median, and by about 0.3 e at most, in perchlorates, where our DFT code's match a calculation with all the electrons."}, "notes": ["Sites are numbered by element in the order of the structure's list, and are given only where an element's atoms differ by 0.05 e or more.", "A Bader charge is not an oxidation state: in a salt it's usually smaller, and in an alloy it also counts how the atoms share the space.", "Our own script averages the atoms' charges, and gives any maximum of the density on a bond between two like atoms of a non-metal or metalloid to those atoms.", "The remaining notes are on the crystal's structure and ground state.", "In a crystal of molecules, the gap in r²SCAN+rVV10 was typically 35 to 45% narrower than by G₀W₀ in our tests."], "values": {"mean_charges_e": {"C": 0.28, "H": 0.14, "O": -1.23, "N": -1.33, "F": -0.7}, "charges_of_unlike_sites_e": {"C1": 0.0, "C2": -0.03, "C3": 0.54, "C4": 0.0, "C5": 0.4, "C6": 0.56, "C7": -0.01, "C8": 1.53, "C9": 0.45, "C10": 0.0, "C11": -0.03, "C12": -0.05, "H1": 0.08, "H2": 0.1, "H3": 0.11, "H4": 0.07, "H5": 0.5, "H6": 0.07, "H7": 0.09, "H8": 0.11, "H9": 0.09}, "mean_basin_volumes_Å3": {"C": 10.1, "H": 5.8, "O": 17.9, "N": 14.3, "F": 16.1}}, "structure": {"cell": {"a": 10.983, "b": 12.816, "c": 7.594, "beta": 114.07}, "sites": [["C", "4a", 0, 0.0035, 0], ["C", "4a", 0.0298, 0.197, 0.3832], ["C", "4a", 0.0408, 0.2387, 0.8289], ["C", "4a", 0.0548, 0.4201, 0.0217], ["C", "4a", 0.127, 0.0338, 0.532], ["C", "4a", 0.1423, 0.338, 0.1004], ["C", "4a", 0.1417, 0.1346, 0.473], ["C", "4a", 0.3568, 0.0039, 0.2551], ["C", "4a", 0.3916, 0.4392, 0.9078], ["C", "4a", 0.4023, 0.3392, 0.8475], ["C", "4a", 0.4485, 0.1837, 0.238], ["C", "4a", 0.4537, 0.0916, 0.3381], ["H", "4a", 0.039, 0.1658, 0.7555], ["H", "4a", 0.0401, 0.2761, 0.3419], ["H", "4a", 0.0644, 0.4921, 0.1006], ["H", "4a", 0.2215, 0.3444, 0.244], ["H", "4a", 0.2134, 0.1124, 0.1023], ["H", "4a", 0.2401, 0.1634, 0.4988], ["H", "4a", 0.3151, 0.2903, 0.7799], ["H", "4a", 0.3763, 0.1948, 0.0915], ["H", "4a", 0.4866, 0.4201, 0.5504], ["O", "4a", 0.387, 0.0862, 0.8093], ["N", "4a", 0.135, 0.2478, 0.0081], ["N", "4a", 0.2353, 0.0338, 0.1213], ["F", "4a", 0.2698, 0.4759, 0.8803]], "relaxed_in": "r²SCAN+rVV10", "starting_structure": "a measured one from the Crystallography Open Database"}, "ground_state": {"method": "r²SCAN+rVV10", "program": "our DFT code", "energy_above_hull_meV_per_atom": 257, "magnetic_order": "none"}, "notes_on_the_results": {"notes": ["The basins leave out 4% of the cell, where the density is under 0.001 electrons per bohr³.", "The remaining notes are on the crystal's structure and ground state.", "Its volume ends 5% smaller than in the measured structure from which it began. The calculation leaves out thermal and zero-point expansion."]}, "run_times": {"this_property": ["Our DFT code, r²SCAN+rVV10 single point with Bader charges (50 atoms, 80 k-points): 35 s on 16 vCPUs (Intel Xeon)."]}}